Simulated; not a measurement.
{"formula": "C5H10N3O4P", "space_group": "P-1", "property": "orbital make-up of the electronic states", "method": {"name": "r²SCAN+rVV10, with Löwdin's projections of the states", "program": "our DFT code", "known_error": "In our tests on 61 crystals, our DFT code and VASP agreed within 0.05 eV on a centre and 1 point on a share nine times in ten, but another choice of orbitals often changes a share by 10 to 60% of itself, and typically moves a centre by 0.1 eV, or by 0.3 for an early metal's d and 0.7 for a metal's p."}, "notes": ["Our DFT code projects the states on free atoms' orbitals, made orthogonal by Löwdin's method, and our own script averages over energy, so counts and shares are approximate.", "A shell's centre is the mean energy of the middle 80% of its filled states, over all its element's atoms, and its marks are the means around their 10% and 90% points. Its count includes its share of the bonds, so a formally empty shell has one too.", "Energies are from the valence-band top, and states are counted down to −12 eV. A shell may have gaps between its marks, so its centre is a mean and needn't be a level. Weight in a distant band can pull a mark far out, and the centre too.", "The shares of the highest filled and the lowest empty state are means over any states that are degenerate with them. Those within 0.3 eV can differ, since a flatter band nearby can outweigh that state.", "The rest of the states lies in shells that aren't named, such as most elements' outer s, or in no orbital, as between the atoms.", "The remaining notes are on the crystal's structure and ground state.", "In a crystal of molecules, the gap in r²SCAN+rVV10 was typically 35 to 45% narrower than by G₀W₀ in our tests."], "caution": "Some of these results are doubtful; see the notes after them.", "values": {"filled_shells": {"C 2p": {"electrons_per_atom": 2.6, "centre_eV": -5.08, "lower_mark_eV": -9.4, "upper_mark_eV": -1.7}, "H 1s": {"electrons_per_atom": 0.6, "centre_eV": -6.32, "lower_mark_eV": -10.1, "upper_mark_eV": -3.3}, "P 3p": {"electrons_per_atom": 1.1, "centre_eV": -5.72, "lower_mark_eV": -8.6, "upper_mark_eV": -2.9}, "O 2p": {"electrons_per_atom": 5.0, "centre_eV": -3.4, "lower_mark_eV": -7.9, "upper_mark_eV": -1.0}, "N 2p": {"electrons_per_atom": 3.8, "centre_eV": -5.01, "lower_mark_eV": -10.2, "upper_mark_eV": -0.5}}, "shares_within_0.3_eV_of_the_valence_band_top_percent": {"N 2p": 62, "C 2p": 33, "O 2p": 4, "the rest": 1}, "shares_within_0.3_eV_of_the_conduction_band_bottom_percent": {"C 2p": 62, "N 2p": 29, "H 1s": 5, "the rest": 4}, "shares_of_the_highest_filled_state_percent": {"N 2p": 65, "C 2p": 32, "O 2p": 1, "the rest": 2}, "shares_of_the_lowest_empty_state_percent": {"C 2p": 62, "N 2p": 28, "H 1s": 5, "the rest": 4}}, "structure": {"cell": {"a": 6.09, "b": 7.199, "c": 9.87, "alpha": 99.25, "beta": 99.41, "gamma": 103.06}, "sites": [["C", "2i", 0.0179, 0.4412, 0.1986], ["C", "2i", 0.1425, 0.7746, 0.0109], ["C", "2i", 0.1983, 0.5291, 0.7865], ["C", "2i", 0.2294, 0.5407, 0.3079], ["C", "2i", 0.3841, 0.6311, 0.8897], ["H", "2i", 0.0344, 0.0895, 0.8633], ["H", "2i", 0.0738, 0.1665, 0.4706], ["H", "2i", 0.1889, 0.6185, 0.4005], ["H", "2i", 0.218, 0.4326, 0.6959], ["H", "2i", 0.2652, 0.9764, 0.1949], ["H", "2i", 0.3192, 0.4333, 0.3377], ["H", "2i", 0.3488, 0.6435, 0.2664], ["H", "2i", 0.4989, 0.8303, 0.0806], ["H", "2i", 0.4375, 0.1226, 0.4382], ["H", "2i", 0.4389, 0.3738, 0.11], ["P", "2i", 0.2794, 0.9737, 0.6476], ["O", "2i", 0.0601, 0.7985, 0.5845], ["O", "2i", 0.2921, 0.1206, 0.5522], ["O", "2i", 0.2845, 0.0542, 0.7989], ["O", "2i", 0.4907, 0.8803, 0.6477], ["N", "2i", 0.0448, 0.3237, 0.0874], ["N", "2i", 0.1241, 0.8968, 0.1214], ["N", "2i", 0.3553, 0.7522, 1.0004]], "relaxed_in": "r²SCAN+rVV10", "starting_structure": "a measured one from the Crystallography Open Database"}, "ground_state": {"method": "r²SCAN+rVV10", "program": "our DFT code", "energy_above_hull_meV_per_atom": 126, "magnetic_order": "none"}, "notes_on_the_results": {"notes": ["What a shell has below the lowest energy that is counted, as in the 2s bands of N, O and F, is left out, so its count can be short. That limit may run through a band here, so the marks and centres of H 1s and N 2p may depend on it.", "The remaining notes are on the crystal's structure and ground state.", "Its volume ends 6% smaller than in the measured structure from which it began. The calculation leaves out thermal and zero-point expansion.", "Another structure of this formula, in space group P-1 too, made of separate C₅H₈N₃ and H₂PO₄ groups whose atoms are bonded differently, lies 17 meV per atom below the crystal."]}, "run_times": {"this_property": ["Our DFT code, r²SCAN+rVV10 single point with density of states (46 atoms, 60 k-points, 480-point k-mesh for the density of states): 86 s on 16 vCPUs (AMD EPYC)."]}}